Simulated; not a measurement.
{"compound": "Ga2(C6H14N3)2(Et)4", "formula": "C20H48Ga2N6", "g_per_mol": 512.1, "ligands_with_charges_guessed_from_their_bond_lengths": {"C6H14N3": "bound by 1 C and 1 N to 2 metal atoms", "Et": "C[CH2-], bound by 1 C"}, "crystal": "The start is a measured structure (at 100 K, Kamps et al., 2009, doi:10.1039/b911925f; COD 7002373). As it's used here, it's in P-1 and is made of molecules, with 1 C20H48Ga2N6 in a primitive cell.", "method": "Plane-wave PAW DFT in VASP 6.6.1, at 520 eV, without spin–orbit coupling. rev-vdW-DF2 relaxed the crystal, with its cell and in its starting symmetry unless a mode at Γ proved clearly unstable, and the free molecule. r²SCAN-D4, r²SCAN+rVV10 and, in all but the dearest crystals, PBE0-D4 are single points on those structures. The compound is taken to stay this crystal and to evaporate whole: melting, other crystal forms, the loss of a ligand and decomposition weren't calculated, so a value doesn't show that it can be sublimed. Each molecule is in a cube that keeps it over 9 Å from its images, with a dipole correction. The crystal's k-mesh is 2×2×2 for its energies, in a primitive cell of 8.5×9.2×9.6 Å. PBE0's exact exchange is cut off at 7 Å in both phases. No other size of molecule was tried in the vapour. Its vibrations weren't calculated, so it has no vapour pressure, and the crystal's stability is untested.", "known_errors": ["In a check against measurements, rev-vdW-DF2 met our marks for enthalpies and temperatures, but missed our mark for changes between like compounds. They're mostly halides, carbonyls, cyclopentadienyls and β-diketonates, with no amide or alkoxide. Some vibrations, single points and gases' shapes were redone after its first scores.", "On 69 measured crystals the enthalpy's mean error was 13% in rev-vdW-DF2, 13% in r²SCAN-D4, 19% in r²SCAN+rVV10 and 11% in PBE0-D4, with biases of +8%, +3%, +17% and +3%. Part of that is the measurements', as two of one compound differ by 13% on average, in the 39 that have several. In rev-vdW-DF2 the change between 92 like pairs was off by 14 kJ/mol (81% of its mean size), with the right sign in 40 of the 53 changes of 10 kJ/mol or more.", "On 29, the kelvins at which a measured pressure is reached were off by 8%, 12%, 8% and 12%, in that order of methods, and the pressures by a mean 1.0, 1.6, 1.0 and 1.7 powers of ten. For the 16 metal-organics, hypothetical packings included, log10 of the calculated pressure over the measured one averaged +1.2, +1.9, +0.1 and +2.4, and 9 M(acac)3's entropies of sublimation were 12 to 20% too high, which r²SCAN+rVV10's high enthalpies offset.", "Hypothetical packings were off by 24% in 25 enthalpies and 15% in 6 temperatures, in rev-vdW-DF2. The worst temperature, ZrBr4's, was off by -44%.", "A second DFT program, our DFT code, repeated 44 early crystals' static energies on the same structures. It differed by a mean 1.5% in r²SCAN+rVV10, but was always lower in rev-vdW-DF2: by 4 to 7% for compounds with carbon, and by up to 18% for halides.", "In small crystals, 680 eV (six tested) or finer grids (five) moved the static energies by 0.6% at most. Another 3 Å on the least vacuum and the mesh's least repeat (eleven) moved them by up to 0.3%, or 2% in SbI3. A larger cell for the vibrations moved six crystals' entropies by up to 1.6%, and their lowest optical modes by up to 7%, but in 39 whose first cell had forces of over 0.04 eV/Å it moved the entropy by up to 6%, and in 17 of those a low mode by 10 to 58%. ", "For a random 30 early molecules of over 35 atoms, a longer search of the gas's shapes, from another seed, gained at most 0.6 kJ/mol (0.3% of the static energy). "], "spin": {"net_unpaired_electrons": "0", "about": "No other spin of the crystal's own molecule was calculated. The monomer's spin was chosen separately."}, "sublimation": [{"change": "Ga2(C6H14N3)2(Et)4, crystal → Ga2(C6H14N3)2(Et)4, gas", "static_energy_kJ_per_mol": {"rev-vdW-DF2": 160.0, "r²SCAN-D4": 147.3, "r²SCAN+rVV10": 168.5, "PBE0-D4": 138.3, "range": "30.2 kJ/mol, 20% of their mean size"}, "enthalpy_at_298_K_kJ_per_mol_guessed_as_2RT_less": {"rev-vdW-DF2": 155.0, "r²SCAN-D4": 142.3, "r²SCAN+rVV10": 163.5, "PBE0-D4": 133.4, "range": "30.1 kJ/mol, 20% of their mean size"}}, {"change": "1/2 Ga2(C6H14N3)2(Et)4, crystal → GaC10H24N3 (the monomer), gas", "static_energy_kJ_per_mol": {"rev-vdW-DF2": 169.6, "r²SCAN-D4": 170.9, "r²SCAN+rVV10": 182.9, "PBE0-D4": 166.9, "range": "16.0 kJ/mol, 9% of their mean size"}, "enthalpy_at_298_K_kJ_per_mol_guessed_as_2RT_less": {"rev-vdW-DF2": 164.6, "r²SCAN-D4": 166.0, "r²SCAN+rVV10": 178.0, "PBE0-D4": 161.9, "range": "16.1 kJ/mol, 10% of their mean size"}}], "parts_of_the_first_static_energy_kJ_per_mol": {"parting_the_rigid_molecules_in_rev-vdW-DF2": 164.5, "their_relaxing_in_the_gas_in_rev-vdW-DF2": -4.6, "the_D4_term_of_r²SCAN-D4": 97.1, "the_D4_term_of_PBE0-D4": 149.7}, "in_rev-vdW-DF2": {"mean_bonds_Å": {"measured": {"Ga–C": 2.017, "Ga–N": 2.12}, "relaxed_crystal": {"Ga–C": 2.022, "Ga–N": 2.146}, "gas": {"Ga–C": 2.025, "Ga–N": 2.152}}, "crystal": {"density_g_per_cm3": 1.361, "short_contacts_between_molecules_Å": {"N···H": 2.66, "H···H": 2.22, "C···H": 2.83}, "space_group": "P-1", "hall_symbol": "-P 1", "cell_Å_and_degrees": [8.471, 9.24, 9.609, 69.529, 64.428, 72.199], "fractional_sites": "Ga 0.5037 0.4031 0.7067; N 0.2683 0.8898 0.6859; N 0.7283 0.1548 0.5490; N 0.4553 0.6518 0.6043; C 0.1579 0.9541 0.8238; C 0.6302 0.0425 0.6867; C 0.8356 0.0936 0.4105; C 0.8658 0.3612 0.7200; C 0.2132 0.3580 0.0249; C 0.6249 0.7121 0.5253; C 0.3354 0.7228 0.7394; C 0.6668 0.3695 0.8208; C 0.2609 0.3528 0.8533; C 0.6420 0.3174 0.5083; H 0.2378 0.9407 0.8942; H 0.0420 0.8943 0.9040; H 0.1068 0.0799 0.7837; H 0.5305 0.0038 0.6684; H 0.5620 0.0933 0.7905; H 0.7265 0.9374 0.7172; H 0.9481 0.1595 0.3360; H 0.8928 0.9682 0.4464; H 0.9130 0.2754 0.6478; H 0.9481 0.3265 0.7938; H 0.8957 0.4753 0.6361; H 0.3170 0.2830 0.0727; H 0.0865 0.3177 0.1073; H 0.1987 0.4776 0.0335; H 0.6868 0.6832 0.6140; H 0.7152 0.6547 0.4290; H 0.6032 0.8404 0.4764; H 0.4079 0.7070 0.8170; H 0.2235 0.6570 0.8090; H 0.6193 0.4587 0.8892; H 0.6459 0.2566 0.9121; H 0.1564 0.4311 0.8077; H 0.2610 0.2336 0.8521; H 0.7517 0.3848 0.4331"}, "gas": {"Ga2(C6H14N3)2(Et)4": {"search": "The learned potential OrbMol-v2 relaxed 40 shaken starts, with any groups turned, and no other isomer tried. DFT relaxed the shape that it has in the crystal's start, and the potential's lowest. They ended within 0.3 kJ/mol.", "ligand_atoms_at_bonding_distance": "Ga has 3 C and 1 N (×2)", "dipole_D": 0.0, "structure_Å": "Ga -1.691 0.394 0.773; Ga 1.691 -0.394 -0.773; N -2.353 -2.127 -2.653; N 2.353 2.127 2.653; N -0.010 2.268 2.222; N 0.010 -2.268 -2.222; N -1.357 -0.473 -1.168; N 1.357 0.473 1.168; C -3.563 -2.872 -2.964; C 3.563 2.872 2.964; C -0.685 1.860 3.448; C 0.685 -1.860 -3.448; C 1.200 3.019 2.441; C -1.200 -3.019 -2.441; C -2.624 3.175 0.085; C -3.732 -1.322 2.103; C 2.624 -3.175 -0.085; C 3.732 1.322 -2.103; C -1.279 0.604 -2.183; C 1.279 -0.604 2.183; C -2.533 -1.334 -1.444; C 2.533 1.334 1.444; C -3.117 1.767 0.448; C -2.214 -1.172 1.930; C 3.117 -1.767 -0.448; C 2.214 1.172 -1.930; C 0.098 1.343 1.110; C -0.098 -1.343 -1.110; H -4.399 -2.174 -3.127; H -3.856 -3.579 -2.154; H -3.411 -3.452 -3.886; H 4.399 2.174 3.127; H 3.856 3.579 2.154; H 3.411 3.452 3.886; H -0.085 1.203 4.110; H -1.620 1.336 3.204; H -0.954 2.761 4.025; H 0.085 -1.203 -4.110; H 1.620 -1.336 -3.204; H 0.954 -2.761 -4.025; H 1.385 3.668 1.548; H 1.091 3.669 3.325; H -1.385 -3.668 -1.548; H -1.091 -3.669 -3.325; H -1.943 3.565 0.858; H -3.453 3.895 -0.026; H -2.063 3.186 -0.865; H -4.178 -0.416 2.544; H -3.999 -2.169 2.760; H -4.244 -1.487 1.140; H 1.943 -3.565 -0.858; H 3.453 -3.895 0.026; H 2.063 -3.186 0.865; H 4.178 0.416 -2.544; H 3.999 2.169 -2.760; H 4.244 1.487 -1.140; H -2.187 1.221 -2.118; H -0.404 1.232 -1.978; H -1.206 0.189 -3.197; H 2.187 -1.221 2.118; H 0.404 -1.232 1.978; H 1.206 -0.189 3.197; H -3.427 -0.697 -1.553; H -2.674 -1.992 -0.557; H 3.427 0.697 1.553; H 2.674 1.992 0.557; H -3.822 1.396 -0.320; H -3.716 1.818 1.376; H -1.784 -2.111 1.537; H -1.747 -1.032 2.921; H 3.822 -1.396 0.320; H 3.716 -1.818 -1.376; H 1.784 2.111 -1.537; H 1.747 1.032 -2.921; H 0.282 1.972 0.215; H -0.282 -1.972 -0.215"}, "GaC10H24N3 (the monomer)": {"search": "The learned potential OrbMol-v2 relaxed 40 shaken starts, with its groups turned and its ligands swung about the metal. DFT relaxed the shape that it has in the crystal's start, and the potential's lowest. They ended within 0.3 kJ/mol. The potential then pulled loose donor atoms onto the metal, and searched again if that helped. DFT relaxed the result, which lowered it by 12.3 kJ/mol.", "net_unpaired_electrons": 0, "ligand_atoms_at_bonding_distance": "Ga has 3 C and 1 N", "dipole_D": 2.32, "structure_Å": "Ga -0.552 -0.491 -0.181; N 0.382 1.295 0.787; N 1.797 0.829 -1.085; N 2.076 -0.394 0.893; C -0.424 2.278 1.510; C 1.641 0.855 -2.528; C 2.190 -1.673 1.574; C 1.082 1.893 -0.376; C 1.385 0.642 1.664; C 1.493 -0.471 -0.459; C -2.908 -1.046 1.546; C -2.347 -0.688 -2.522; C -1.441 -1.448 1.349; C -1.844 0.327 -1.485; H 0.200 3.097 1.919; H -1.171 2.706 0.827; H -0.944 1.779 2.340; H 0.616 0.598 -2.876; H 2.347 0.140 -2.977; H 1.893 1.856 -2.909; H 2.655 -1.525 2.560; H 2.851 -2.331 0.990; H 1.219 -2.195 1.720; H 1.789 2.673 -0.014; H 0.317 2.383 -1.010; H 0.846 0.226 2.536; H 2.102 1.410 2.030; H 2.013 -1.258 -1.020; H -3.011 0.032 1.760; H -3.387 -1.588 2.380; H -3.508 -1.245 0.643; H -2.815 -1.563 -2.040; H -1.523 -1.071 -3.146; H -3.100 -0.258 -3.206; H -1.370 -2.535 1.165; H -0.870 -1.275 2.279; H -2.699 0.718 -0.905; H -1.397 1.194 -1.999"}}}, "run_times": ["r²SCAN single point on a molecule, to choose its spin, in VASP (76 atoms): 79 s on 32 vCPUs (AMD EPYC).", "rev-vdW-DF2 relaxation of a crystal and its cell in VASP (76 atoms): 320 s on 16 vCPUs (Intel Xeon).", "single points on a crystal, up to r²SCAN+rVV10, in VASP (76 atoms): 273 s on 16 vCPUs (AMD EPYC).", "single points on a crystal, up to PBE0, in VASP (76 atoms): 1,642 s on 16 vCPUs (AMD EPYC).", "rev-vdW-DF2 single point on a molecule in its crystal's shape, in VASP (76 atoms): 130 s on 32 vCPUs (AMD EPYC).", "a search of a molecule's shapes, with the learned potential OrbMol-v2, 4 runs (38 to 76 atoms): 123 to 404 s each on 8 vCPUs (AMD EPYC, Intel Xeon).", "rev-vdW-DF2 relaxation of a molecule in VASP, 2 runs (76 atoms): 567 to 577 s each on 32 vCPUs (Intel Xeon).", "single points on a molecule, up to r²SCAN+rVV10, in VASP (76 atoms): 702 s on 32 vCPUs (Intel Xeon).", "single points on a molecule, up to PBE0, in VASP (76 atoms): 417 s on 32 vCPUs (AMD EPYC).", "r²SCAN single point on a molecule, to choose its spin, in VASP (38 atoms): 106 s on 16 vCPUs (AMD EPYC).", "rev-vdW-DF2 relaxation of a molecule in VASP, 3 runs (38 atoms): 329 to 594 s each on 16 vCPUs (AMD EPYC).", "single points on a molecule, up to r²SCAN+rVV10, in VASP (38 atoms): 327 s on 16 vCPUs (Intel Xeon).", "single points on a molecule, up to PBE0, in VASP (38 atoms): 335 s on 16 vCPUs (AMD EPYC)."]}